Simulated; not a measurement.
{"formula": "PdAu2Te6", "space_group": "P-31m", "property": "band gap", "method": {"name": "HSE06, without phonons or spin–orbit coupling", "program": "dft", "known_error": "In our tests HSE06 closed several narrow gaps, of up to 0.3 eV, and an optical one of 0.75 eV. A zero can also be false where the real crystal has a lower symmetry."}, "notes": ["The calculation keeps the crystal's symmetry, so it could miss a gap that needs orbitals or charges to order, or atoms to pair."], "structure": {"cell": {"a": 7.167, "c": 5.128}, "sites": [["Pd", "1a", 0, 0, 0], ["Au", "2c", "1/3", "2/3", 0], ["Te", "6k", 0.3217, 0, 0.2818]], "relaxed_in": "r²SCAN+rVV10", "starting_structure": "a calculated one from the Alexandria database"}, "values": {"band_gap_eV": 0.0, "band_gap_with_spin_orbit_eV": null}, "ground_state": {"method": "r²SCAN+rVV10", "program": "dft", "energy_above_hull_meV_per_atom": 7, "band_gap_eV": 0.0, "band_gap_with_spin_orbit_eV": 0.0, "magnetic_order": "none"}, "notes_on_the_results": {"notes": ["HSE06 with spin–orbit coupling wasn't run, since so plain a metal would have no gap with it either."]}, "run_times": {"this_property": ["HSE06 single point with band energies (9 atoms, 81 k-points, bands at 11 k-points): 42 s on 16 vCPUs (AMD EPYC).", "HSE06 single point (9 atoms, 81 k-points): 23 s on 16 vCPUs (AMD EPYC).", "Together these used 17 vCPU-minutes."]}}